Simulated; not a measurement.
{"formula": "C10H8Cl2Fe", "space_group": "C2/c", "property": "band gap under pressure", "method": {"name": "r²SCAN+rVV10, from cells of slightly less and more volume with the shape and atoms relaxed, at 0 K", "program": "dft", "known_error": "In our tests of r²SCAN on nine mostly stiff crystals without moments, the gap's dE/d ln V was on average 1.0 eV from the measured one and its dE/dP 7 meV per GPa, though a soft crystal's error per GPa can be many times that."}, "notes": ["Its molecules, chains or layers are only weakly bound to one another, so the modulus, and any slope per GPa, is rough.", "The remaining notes are on the crystal's structure and ground state.", "In a crystal of molecules, the gap in r²SCAN+rVV10 was typically 35 to 45% narrower than by G₀W₀ in our tests."], "caution": "Some of these results are doubtful; see the notes after them.", "values": {"gap_slope_with_pressure_meV_per_GPa": 16.7, "gap_slope_with_log_volume_eV": -0.23, "least_direct_gap_slope_with_log_volume_eV": -0.27, "hydrostatic_bulk_modulus_GPa": 13.9}, "structure": {"cell": {"a": 13.301, "b": 7.305, "c": 9.571, "beta": 110.13}, "sites": [["Fe", "4e", 0, 0.2061, 0.25], ["C", "8f", 0.0926, 0.2542, 0.4652], ["C", "8f", 0.1033, 0.0688, 0.4254], ["C", "8f", 0.1243, 0.3665, 0.3658], ["C", "8f", 0.1409, 0.0688, 0.3024], ["C", "8f", 0.1536, 0.254, 0.2644], ["H", "8f", 0.0654, 0.3029, 0.5527], ["H", "8f", 0.0838, 0.0506, 0.9775], ["H", "8f", 0.1544, 0.0504, 0.7445], ["H", "8f", 0.1788, 0.3018, 0.175], ["Cl", "8f", 0.1329, 0.3979, 0.8734]], "relaxed_in": "r²SCAN+rVV10", "starting_structure": "a measured one from the Crystallography Open Database"}, "ground_state": {"method": "r²SCAN+rVV10", "program": "dft", "energy_above_hull_meV_per_atom": 284, "band_gap_eV": 3.04, "magnetic_order": "none"}, "notes_on_the_results": {"notes": ["With 2% less and more volume (steps of 0.02 in ln V), and the shape and atoms relaxed, the pressure changes by +0.31 and −0.24 GPa, which is a bulk modulus of 13.9 GPa. Each 1% of volume changes a by 0.35%, b by 0.27% and c by 0.41%, and the angles too.", "The r²SCAN+rVV10 gap changes by +6 meV when squeezed and by −4 meV when stretched, so dE/d ln V is −0.23 eV and dE/dP is 16.7 meV per GPa.", "The least direct gap changes by +6 meV when squeezed and by −4 meV when stretched, so its dE/d ln V is −0.27 eV and its dE/dP is 19.5 meV per GPa.", "A slope of under 1 eV in the volume is within the method's error, so even its sign is unsure."]}, "run_times": {"this_property": ["r²SCAN+rVV10 relaxation in a fixed cell, 9 runs (42 atoms, 100 k-points): from 16 s (1 step) to 74 s (7 steps) on 16 vCPUs, summing to 5.0 min.", "r²SCAN+rVV10 single point with band energies, 3 runs (42 atoms, bands at 35 k-points): from 7 s to 14 s (both of those: 30 k-points) on 16 vCPUs, summing to 32 s.", "Together these used 89 vCPU-minutes."]}}